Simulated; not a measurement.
{"formula": "MoCrIr2", "space_group": "Pmm2", "property": "Bader charges", "method": {"name": "r²SCAN, with Bader's analysis of the density", "program": "our DFT code", "known_error": "In our tests on over 100 crystals, our DFT code's and VASP's mean charges of an element differed by 0.01 e in the median, and by about 0.3 e at most, in perchlorates, where our DFT code's match a calculation with all the electrons."}, "notes": ["A Bader charge is not an oxidation state: in a salt it's usually smaller, and in an alloy it also counts how the atoms share the space.", "Our own script averages the atoms' charges, and gives any maximum of the density on a bond between two like atoms of a non-metal or metalloid to those atoms.", "Electrons between the atoms, as in an electride, count as an atom's unless the density has a maximum there.", "The values leave out spin–orbit coupling.", "The remaining notes are on the crystal's structure and ground state.", "r²SCAN puts the magnetic metals Cr, Fe and Co too low in energy beside many of their compounds, so one that has been made can seem unstable, most of all where that element is among its competing phases.", "r²SCAN can give a metal moments that are too large, or that the real one lacks, and can choose the wrong order."], "structure": {"cell": {"a": 2.743, "b": 4.382, "c": 4.727}, "sites": [["Mo", "1a", 0, 0, 0], ["Cr", "1b", 0, 0.5, 0.3492], ["Ir", "1c", 0.5, 0, 0.4838], ["Ir", "1d", 0.5, 0.5, 0.8415]], "relaxed_in": "r²SCAN", "starting_structure": "a calculated one from the Open Quantum Materials Database"}, "values": {"mean_charges_e": {"Mo": 0.9, "Cr": 0.96, "Ir": -0.93}, "mean_basin_volumes_Å3": {"Mo": 12.4, "Cr": 9.6, "Ir": 17.4}}, "ground_state": {"method": "r²SCAN", "program": "our DFT code", "energy_above_hull_meV_per_atom": 5, "magnetic_order": "antiferromagnetic"}, "run_times": {"this_property": ["Our DFT code, r²SCAN single point with Bader charges (8 atoms, 768 k-points, spin-polarised): 25 s on 16 vCPUs (AMD EPYC)."]}}